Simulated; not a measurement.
{"formula": "VRuIr2", "space_group": "P4/mmm", "property": "Bader charges", "method": {"name": "r²SCAN, with Bader's analysis of the density", "program": "our DFT code", "known_error": "In our tests on over 100 crystals, our DFT code's and VASP's mean charges of an element differed by 0.01 e in the median, and by about 0.3 e at most, in perchlorates, where our DFT code's match a calculation with all the electrons."}, "notes": ["A Bader charge is not an oxidation state: in a salt it's usually smaller, and in an alloy it also counts how the atoms share the space.", "Our own script averages the atoms' charges, and gives any maximum of the density on a bond between two like atoms of a non-metal or metalloid to those atoms.", "Electrons between the atoms, as in an electride, count as an atom's unless the density has a maximum there.", "The values leave out spin–orbit coupling."], "structure": {"cell": {"a": 3.798, "c": 3.795}, "sites": [["V", "1a", 0, 0, 0], ["Ru", "1c", 0.5, 0.5, 0], ["Ir", "2e", 0, 0.5, 0.5]], "relaxed_in": "r²SCAN", "starting_structure": "a calculated one from the Alexandria database"}, "values": {"mean_charges_e": {"V": 1.35, "Ru": -0.06, "Ir": -0.65}, "mean_basin_volumes_Å3": {"V": 8.6, "Ru": 13.8, "Ir": 16.2}}, "ground_state": {"method": "r²SCAN", "program": "our DFT code", "energy_above_hull_meV_per_atom": 2, "magnetic_order": "none"}, "run_times": {"this_property": ["Our DFT code, r²SCAN single point with Bader charges (4 atoms, 3,920 k-points): 22 s on 4 vCPUs (AMD EPYC)."]}}